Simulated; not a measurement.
{"step": "Mo(PF3)6* → Mo(PF3)5* + PF3*", "face": "β-Mo₂N(001)", "about": "Part of a network of reactions for the thermal atomic layer deposition of Mo2N on itself. The slab was cut from the crystal at rev-vdW-DF2's lattice (a = 4.244, c = 7.987 Å), and is 10.3 Å thick, with its lowest 67% of atoms held and Mo and N outermost. In rev-vdW-DF2 it had the lowest surface energy of 12 endings with the film's own formula, of 8 low-index faces that aren't polar, each in its smallest cell. In rev-vdW-DF2's tests of this slab with Cl, CO and an adatom, a finer k-mesh than the energies' moved an energy of adsorption by up to 0.03 eV (1.3%), a wider cell (where the site was the same) by 0.01 eV (0.4%), and more held layers by 0.01 eV (0.6%), where the percentages are of those energies' mean size. In rev-vdW-DF2 3.5% of the bulk crystal's phonon modes are imaginary, down to 125i cm⁻¹, so it may distort, though this slab didn't. By that functional's static energies this ending would take up more N wherever the film is stable, so a lone fragment here binds to a face that would probably be partly covered. Vibrations are taken on a rigid slab, so by the reduced mass the stretch of a bond to one of its N, other than H's, can be a quarter or more too low. The film is taken to be this form of the crystal, though it may grow in another, or be amorphous.", "method": "Plane-wave PAW DFT in our DFT code. rev-vdW-DF2 made the structures and vibrations, from starts that learned potentials proposed, and r²SCAN+rVV10, optB88-vdW and RPBE are single points on those structures. optB88-vdW is close kin to rev-vdW-DF2, so their agreement shows little, and RPBE has no dispersion, so it binds large fragments too weakly. A star marks what is adsorbed. Each fragment is alone in its cell on a clean face, where a film that grows is crowded and rough. Energies are electronic, with no zero-point energy unless they say so. The slab is Mo108N54, with its lowest 108 atoms held, in a cell of 1.62 nm² by 32.5 Å, with a dipole correction. Its k-mesh is 2×2 shifted for structures and 2×2 shifted for energies, which are extrapolated from a Gaussian smearing of 0.2 eV. Each energy had a search for lower electronic states. rev-vdW-DF2's also tested for a magnet, and the other methods have spin only where it found one. Wavenumbers are with the slab held still, so by the reduced mass the stretch of a bond to one of its atoms is too low, by up to about half where that atom is much the lighter. Reactants and products are each at their lowest found, and apart, from runs that aren't among those timed here. For a metal complex that any cycle doses, a whole silane, H2, O2, O3 and N2O, that is only among the forms in which it lands from the gas. Free molecules and solids were relaxed in rev-vdW-DF2 too, in cells and meshes of their own, and each method has one cutoff for them and the slab. Atoms count as bonded within 1.22 times the sum of their covalent radii plus 0.1 Å, and hollows of different stacking aren't told apart.", "search": "The learned potential PET-MAD began 36 scans and 80 guesses with the bonds half made, and refined the lowest, which it also tried at 24 other places. Another learned potential climbed from 32 copies of the lowest tops. DFT tried 2 of the lowest paths, and a lower one may exist. Moves between sites and conformers are taken to be faster than the step. One calculator jumped between all these structures, which is the likely cause of any warning on its trajectory's energy.", "known_errors": ["Against 15 barriers of small molecules on Ru, Rh, Ir and NiAl, derived from measurements (three are those of functionals that match molecular beams, one of them RPBE), the mean absolute error was 0.41 eV (46% of the mean size) in rev-vdW-DF2, 0.50 (55%) in r²SCAN+rVV10, 0.35 (39%) in optB88-vdW and 0.16 (18%) in RPBE. On average rev-vdW-DF2 put the 7 from the gas 0.56 eV (77%) too low, the 5 splittings on the surface 0.29 eV (31%) too low and the 3 recombinations 0.28 eV (22%) too high. In rev-vdW-DF2, 29 differences between them of over 0.2 eV (0.87 on average) were 58% off, and 86% had the right sign. So rev-vdW-DF2 missed our pass mark (0.2 eV and 25%, with differences under 50% off and 85% right in sign). RPBE met it. Trends between faces are barely tested. No measured case had a halogen, a precursor or a large ligand, or was on Mo or a silicide.", "In all 26 whole reactions that were checked against tabulated enthalpies (of metal halides, carbonyls and RuO₄), all four methods put the way from the gaseous precursor to the film too far uphill, by a mean 1.6 to 1.9 eV a molecule (47% to 57% of the mean size). Their spread doesn't show this error, and how it's shared among the steps is unknown.", "A random 162 steps were searched again on PET-MAD alone, about three times as hard and from another seed. In rev-vdW-DF2 its top was over 0.1 eV lower (about 14% of a typical barrier) in 24, and that much higher in 11. Only 10 of the lower ones were converged saddles that lead to the products, and those were at most 0.5 eV lower.", "As a test of the program alone, VASP made r²SCAN+rVV10 single points on the same structures for 1099 steps of smaller fragments without spin. Its barriers differed from our DFT code's by a mean 0.004 eV (0.6% of their mean size), and by at most 0.03."], "outcome": "On the lowest proposed path DFT couldn't converge this step's saddle, so the barrier is only an estimate, which may be too high or too low. The top is no stationary point: DFT relaxed it with its reacting coordinates held where PET-MAD's path was highest, and with springs on any other bond within the adsorbate that was about to part. Its distances from the slab were held too, as a first relaxation slid away from that point or was otherwise unsound. ", "reaction_energy_eV": {"rev-vdW-DF2": -2.42, "r²SCAN+rVV10": -2.92, "optB88-vdW": -2.41, "RPBE": -0.69, "range": "2.23 eV, 106% of their mean size (0.51 eV without RPBE)", "signs": "agree"}, "in_rev-vdW-DF2": {"apart": {"Mo(PF3)6*": "no bond to the slab", "Mo(PF3)5*": "Mo to 2 Mo; F to 1 Mo (×4)", "PF3*": "F to 1 Mo; P to 2 Mo"}, "at_the_top": {"bonds_to_the_slab_Å": {"F14–Mo(s)": [2.26], "F16–Mo(s)": [2.46], "F24–Mo(s)": [2.31]}, "own_bonds_Å": {"Mo1–P3": 2.35, "F2–P3": 1.58, "P3–F4": 1.59, "P3–F5": 1.59, "Mo1–P7": 2.24, "F6–P7": 1.58, "P7–F8": 1.6, "P7–F9": 1.58, "F10–P11": 1.6, "P11–F12": 1.6, "P11–F13": 1.63, "Mo1–P15": 2.3, "F14–P15": 1.69, "P15–F16": 1.64, "P15–F17": 1.59, "Mo1–P19": 2.36, "F18–P19": 1.58, "P19–F20": 1.61, "P19–F21": 1.58, "Mo1–P23": 2.29, "F22–P23": 1.63, "P23–F24": 1.66, "P23–F25": 1.59}, "bader_charge_e": -1.13, "bader_charges_e": {"Mo1": 0.51, "F2": -0.79, "P3": 2.17, "F4": -0.8, "F5": -0.81, "F6": -0.79, "P7": 2.22, "F8": -0.8, "F9": -0.8, "F10": -0.81, "P11": 2.34, "F12": -0.85, "F13": -0.81, "F14": -0.8, "P15": 1.92, "F16": -0.82, "F17": -0.78, "F18": -0.79, "P19": 2.18, "F20": -0.8, "F21": -0.79, "F22": -0.82, "P23": 1.98, "F24": -0.82, "F25": -0.79}, "work_function_eV": {"clean": 4.16, "with_it": 4.85}, "d_band_centre_of_the_bonded_atoms_when_clean_eV": -0.33, "largest_move_of_a_slab_atom_Å": 0.12, "wavenumbers_cm-1": "47i 12 20 26 27 30 35 43 45 49 51 66 76 77 81 85 89 99 107 121 124 128 132 159 171 181 186 197 202 204 207 214 217 218 222 230 306 307 309 320 323 327 334 340 352 358 369 379 389 397 412 436 472 478 482 485 509 539 601 646 661 679 729 751 758 766 777 779 792 797 798 806 833 846 867", "structure_Å": "Mo1 0.00 0.00 3.79; F2 0.07 -3.02 5.40; P3 -0.79 -2.12 4.43; F4 -2.17 -2.29 5.20; F5 -1.03 -3.25 3.32; F6 1.83 -0.83 6.47; P7 1.42 0.34 5.49; F8 2.91 0.79 5.15; F9 1.16 1.47 6.56; F10 -3.70 -2.42 2.58; P11 -4.13 -1.00 3.18; F12 -3.18 -0.10 2.25; F13 -5.44 -0.80 2.22; F14 1.59 -2.63 2.02; P15 1.75 -1.22 2.92; F16 3.00 -0.63 2.05; F17 2.73 -1.97 3.93; F18 -1.34 2.49 5.67; P19 -1.72 1.16 4.90; F20 -2.96 1.81 4.11; F21 -2.57 0.47 6.05; F22 -0.44 3.15 2.28; P23 0.54 2.09 3.04; F24 1.76 2.25 1.92; F25 1.15 3.21 3.99; Mo(s) 1.42 -2.76 -0.23; Mo(s) 3.55 -0.64 -0.35; Mo(s) 1.48 1.56 -0.27"}}, "notes": ["Mo(PF3)6* is taken as it lands from the gas, with no full bond from its Mo to the slab. A form with one may be much lower, and may be the one in which it lands on another face.", "Whatever has over nine atoms other than H is in a wider cell than the rest. Each energy is taken against its own cell's clean slab.", "Past the top further bonds part, to give Mo(PF3)5* + PF* + 2 F*, so the path doesn't end at the equation's products, and any backward rate follows only from detailed balance.", "In RPBE the reactant lies above the free molecule at this structure, so that method's rates here mean little."], "run_times": ["a search for a fragment's poses with the learned potential PET-MAD (187 atoms): 2,480 s on 16 vCPUs (Intel Xeon).", "a search for a step's saddles with the learned potential PET-MAD (187 atoms): 13,043 s on 16 vCPUs (Intel Xeon).", "rev-vdW-DF2 search for a saddle and its ends in our DFT code, with the learned potential PET-MAD choosing the steps, 2 runs (187 atoms): 8,017 to 38,654 s each on 16 vCPUs (Intel Xeon).", "rev-vdW-DF2 relaxation of a slab in our DFT code (162 atoms): 446 s on 16 vCPUs (Intel Xeon).", "rev-vdW-DF2 single point on a slab in our DFT code, with a search for lower electronic states, 3 runs (162 to 187 atoms): 309 to 2,499 s each on 16 vCPUs (Intel Xeon).", "r²SCAN+rVV10 single point on a slab in our DFT code, with a search for lower electronic states, 2 runs (162 to 187 atoms): 1,123 to 1,209 s each on 16 vCPUs (Intel Xeon).", "optB88-vdW single point on a slab in our DFT code, with a search for lower electronic states, 2 runs (162 to 187 atoms): 107 to 177 s each on 16 vCPUs (AMD EPYC, Intel Xeon).", "RPBE single point on a slab in our DFT code, with a search for lower electronic states, 2 runs (162 to 187 atoms): 103 to 380 s each on 16 vCPUs (Intel Xeon).", "searches for saddles and their ends with a learned potential, and not DFT (187 atoms): 33 s on one shared H100.", "rev-vdW-DF2 relaxation of a held top in our DFT code, with the learned potential PET-MAD choosing the steps (187 atoms): 482 s on 16 vCPUs (Intel Xeon).", "a run of our DFT code that needed more memory (187 atoms): 18,589 s on 16 vCPUs (Intel Xeon).", "rev-vdW-DF2 search for a saddle and its ends in our DFT code, with the learned potential PET-MAD choosing the steps (187 atoms): 26,594 s on 32 vCPUs (Intel Xeon).", "rev-vdW-DF2 force constants of an adsorbate by finite differences in our DFT code, 5 runs (187 atoms): 1,496 to 3,238 s each on 16 vCPUs (AMD EPYC, Intel Xeon)."]}